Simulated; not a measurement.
{"formula": "La3Ge2S8I", "space_group": "C2/c", "property": "orbital make-up of the electronic states", "method": {"name": "r²SCAN+rVV10, with Löwdin's projections of the states", "program": "our DFT code", "known_error": "In our tests on 61 crystals, our DFT code and VASP agreed within 0.05 eV on a centre and 1 point on a share nine times in ten, but another choice of orbitals often changes a share by 10 to 60% of itself, and typically moves a centre by 0.1 eV, or by 0.3 for an early metal's d and 0.7 for a metal's p."}, "notes": ["Our DFT code projects the states on free atoms' orbitals, made orthogonal by Löwdin's method, and our own script averages over energy, so counts and shares are approximate.", "A shell's centre is the mean energy of the middle 80% of its filled states, over all its element's atoms, and its marks are the means around their 10% and 90% points. Its count includes its share of the bonds, so a formally empty shell has one too.", "Energies are from the valence-band top, and states are counted down to −12 eV, or −17 for La 5d, Ge 4s, Ge 4p, S 3p and I 5p. A shell may have gaps between its marks, so its centre is a mean and needn't be a level. Weight in a distant band can pull a mark far out, and the centre too.", "The shares of the highest filled and the lowest empty state are means over any states that are degenerate with them. Those within 0.3 eV can differ, since a flatter band nearby can outweigh that state.", "The rest of the states lies in shells that aren't named, such as most elements' outer s, or in no orbital, as between the atoms. Most metals' empty p shells aren't projected on, so their neighbours' counts and shares take in part of that weight.", "The d shell of La is wide enough to take in part of the neighbours' states, so its weight in the filled states can be too high.", "The f shell of La is empty in the free atom, so its count is mixed in from other states, and its weight in the filled states depends much on the projection.", "r²SCAN puts the empty f levels of La too low, so their share of the lowest empty states can be too high.", "These states are calculated without spin–orbit coupling, which would split I 5p.", "The remaining notes are on the crystal's structure and ground state.", "The gap in r²SCAN+rVV10 is typically 20 to 30% too narrow, by our tests."], "values": {"filled_shells": {"La 5d": {"electrons_per_atom": 1.7, "centre_eV": null, "lower_mark_eV": null, "upper_mark_eV": -0.9}, "La 4f": {"electrons_per_atom": 0.2, "centre_eV": -1.45, "lower_mark_eV": -3.9, "upper_mark_eV": -0.5}, "Ge 4s": {"electrons_per_atom": 1.2, "centre_eV": -9.99, "lower_mark_eV": -13.9, "upper_mark_eV": -6.3}, "Ge 4p": {"electrons_per_atom": 2.2, "centre_eV": null, "lower_mark_eV": null, "upper_mark_eV": -2.6}, "S 3p": {"electrons_per_atom": 4.6, "centre_eV": -2.16, "lower_mark_eV": null, "upper_mark_eV": -0.6}, "I 5p": {"electrons_per_atom": 5.3, "centre_eV": -1.24, "lower_mark_eV": -2.8, "upper_mark_eV": -0.4}}, "shares_within_0.3_eV_of_the_valence_band_top_percent": {"S 3p": 74, "I 5p": 18, "La 5d": 3, "La 4f": 2, "the rest": 3}, "shares_within_0.3_eV_of_the_conduction_band_bottom_percent": {"La 5d": 25, "La 4f": 23, "Ge 4s": 20, "S 3p": 19, "Ge 4p": 2, "I 5p": 1, "the rest": 9}, "shares_of_the_highest_filled_state_percent": {"S 3p": 77, "I 5p": 17, "La 5d": 2, "La 4f": 1, "the rest": 2}, "shares_of_the_lowest_empty_state_percent": {"La 5d": 29, "Ge 4s": 22, "S 3p": 21, "La 4f": 15, "Ge 4p": 3, "the rest": 10}}, "structure": {"cell": {"a": 16.152, "b": 7.985, "c": 11.029, "beta": 98.27}, "sites": [["La", "4e", 0, 0.1018, 0.25], ["La", "8f", 0.1973, 0.3787, 0.6793], ["Ge", "8f", 0.1589, 0.0385, 0.0274], ["S", "8f", 0.0653, 0.1589, 0.5401], ["S", "8f", 0.1446, 0.2501, 0.1493], ["S", "8f", 0.1489, 0.0997, 0.8316], ["S", "8f", 0.2155, 0.4296, 0.4136], ["I", "4e", 0, 0.5184, 0.25]], "relaxed_in": "r²SCAN+rVV10", "starting_structure": "a calculated one from the Open Quantum Materials Database"}, "ground_state": {"method": "r²SCAN+rVV10", "program": "our DFT code", "energy_above_hull_meV_per_atom": 0, "magnetic_order": "none"}, "notes_on_the_results": {"notes": ["Part of La 5d lies far down, among the s bands, which pull its lower mark down to −11.8 eV, and can pull its centre too, which comes out at −3.33 eV, so neither is given as a value.", "Part of Ge 4p lies far down, among the s bands, which pull its lower mark down to −12.3 eV, and can pull its centre too, which comes out at −6.45 eV, so neither is given as a value.", "Part of S 3p lies far down, among the s bands, which pull its lower mark down to −4.9 eV, so that isn't given as a value."]}, "run_times": {"this_property": ["Our DFT code, r²SCAN+rVV10 single point with density of states (28 atoms, 48 k-points, 320-point k-mesh for the density of states): 2.2 min on 16 vCPUs (Intel Xeon)."]}}